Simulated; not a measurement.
{"reaction": "Ge(dmap)2 → Ge(dmap) + dmap", "what": "Loss of dmap from bis(1-dimethylamino-2-propoxo)germanium as a radical, in the gas", "ligands": {"dmap": "1-dimethylamino-2-propoxo"}, "about": "Each species is calculated as one uncharged molecule in vacuum, in its lowest form found, whatever its form in a real solid, liquid or vapour. Molecules are chosen to fill series, and some have never been made.", "series": ["Loss of dmap from M(dmap)2 as a radical, in the gas", "Loss of X from GeX2 as a radical, in the gas"], "method": {"program": "The DFT code, in Gaussian basis sets, with all electrons and scalar relativity (X2C).", "structures": "Shapes, conformers and spins were searched with the learned potential OrbMol-v2. The lowest few of each spin were then relaxed in PBE0-D3(BJ), which also gave the harmonic vibrations. That used x2c-TZVPPall on C and H, and the energies' basis on other atoms.", "energies": "Single points on those structures, each with a search for lower electronic states, in x2c-TZVPPall (quadruple zeta from K on) with added diffuse functions, and with no counterpoise correction. Open shells are unrestricted, and so is a singlet where that lowers it. Each species has the spin that is lowest in ωB97M-V, which is the main method. ωB97M(2) is a double hybrid.", "CCSD(T)": "On restricted Hartree–Fock orbitals, in x2c-TZVPPall, plus MP2's change on going to x2c-QZVPPall with added diffuse functions. Hf to Hg instead have cc-pwCVTZ-PP and cc-pwCVQZ-PP, with core potentials. The valence is correlated, with any shells just under it, and the rest is frozen. It isn't extrapolated to a complete basis.", "thermal_terms": "An ideal gas at 1 bar, of rigid rotors with PBE0-D3(BJ)'s unscaled harmonic vibrations. The entropy of modes under about 100 cm⁻¹ is damped by Grimme's formula. Only one conformer counts, so entropies and free energies of floppy molecules are rough. All the methods share these terms, and the spin–orbit shift.", "charges_and_bond_orders": "Intrinsic charges and spin populations come from the DFT code's own form of intrinsic atomic orbitals, and bond orders are Wiberg–Mayer indices in similar orbitals.", "spin_orbit_coupling": "Only degenerate radicals' first-order lowering is counted, from their PBE0 orbitals, or for a free atom from the DFT code's built-in PBE atom."}, "check_against_measurements": "This reaction counts as unchecked, as the check had too few cases like it. On 36 measured main-group bond enthalpies (nearly all to H, halogens or alkyls, and none of them to Ga or In), ωB97M-V is off by a mean of 10 kJ/mol (3.1%), and passes the marks that were set beforehand.", "check_of_the_search": "Of 139 random reactions that were searched again, with 2.5 times the effort and other random starts, 0 of 263 species and 2 of 32 saddles came out over 4 kJ/mol lower. The largest fall in a barrier was 41 kJ/mol (13%). The reaction enthalpies moved by a mean of 0.1 kJ/mol (0.04%). That leaves out 1 whose repeat hadn't ended.", "products_less_reactants": {"enthalpy_at_298_K_kJ_per_mol": {"ωB97M-V": 404.8, "PBE0-D3(BJ)": 372.8, "r²SCAN-D4": 361.5, "ωB97M(2)": 411.3, "CCSD(T)": 412.9}, "agreement": "The 5 values agree on its sign. They span 51 kJ/mol, or 13% of ωB97M-V's.", "its_parts_kJ_per_mol": {"ωB97M-V electronic energy": 415.8, "spin–orbit shift": 0.0, "PBE0-D3(BJ) zero-point energy": -11.8, "heating to 298 K": 0.8}, "PBE0-D3(BJ)_entropy_at_298_K_J_per_mol_K": 226, "ωB97M-V_Gibbs_energy_at_1_bar_kJ_per_mol": {"298 K": 337, "500 K": 290, "700 K": 243}, "D3(BJ)_dispersion's_part_of_PBE0's_value_kJ_per_mol": 24.6}, "the_broken_bond_in_PBE0-D3(BJ)": {"ligand": "dmap", "binds": "by 2 of its 2 possible donor atoms", "distances_Å": {"Ge–O": 1.87, "Ge–N": 2.388}, "sum_of_those_bonds'_orders": 1.0, "ligand's_intrinsic_charge_e": -0.33, "ligand's_Bader_charge_e": -0.62, "electronic_energy_to_part_the_unrelaxed_fragments_kJ_per_mol": 427, "their_relaxation_afterwards_kJ_per_mol": {"the rest": -11, "the ligand": -34}}, "ceilings_on_the_rate": {"method": "A rough ceiling, as no path was searched: the equilibrium constant, times the rate at which the two products would rejoin if every collision of hard spheres 5 Å across did so, and at most kT/h. A barrier to rejoining, a change of spin or the need to line up makes the real rate lower, perhaps by powers of ten. It's the forward rate alone, in the high-pressure limit, so a small molecule at a reactor's pressure can be far slower, and a surface far faster. The rates aren't checked against measurements, and an error of 10 kJ/mol changes one 8-fold at 300 °C. The methods share their entropies, whose error can be tenfold too, and isn't in the spread.", "200 °C": {"log10_of_the_rate_per_s": {"ωB97M-V": -23.0, "PBE0-D3(BJ)": -19.5, "r²SCAN-D4": -18.3, "ωB97M(2)": -23.7, "CCSD(T)": -23.9}, "spread_across_methods_in_powers_of_ten": 5.7, "in_ωB97M-V": {"set_by": "the products' parting", "ΔH_kJ_per_mol": 403, "log10_of_the_prefactor_of_exp(−ΔH/RT)_per_s": 21.5}}, "300 °C": {"log10_of_the_rate_per_s": {"ωB97M-V": -15.2, "PBE0-D3(BJ)": -12.3, "r²SCAN-D4": -11.3, "ωB97M(2)": -15.8, "CCSD(T)": -16.0}, "spread_across_methods_in_powers_of_ten": 4.7, "in_ωB97M-V": {"set_by": "the products' parting", "ΔH_kJ_per_mol": 402, "log10_of_the_prefactor_of_exp(−ΔH/RT)_per_s": 21.4}}, "400 °C": {"log10_of_the_rate_per_s": {"ωB97M-V": -9.7, "PBE0-D3(BJ)": -7.3, "r²SCAN-D4": -6.4, "ωB97M(2)": -10.2, "CCSD(T)": -10.4}, "spread_across_methods_in_powers_of_ten": 4.0, "in_ωB97M-V": {"set_by": "the products' parting", "ΔH_kJ_per_mol": 401, "log10_of_the_prefactor_of_exp(−ΔH/RT)_per_s": 21.4}}}, "species": [{"species": "Ge(dmap)2", "name": "bis(1-dimethylamino-2-propoxo)germanium", "formula": "C10H24GeN2O2", "spin": "singlet", "spins_tried": ["singlet", "triplet"], "starts_relaxed": {"by the learned potential": 38, "by DFT, until clearly higher": 5}, "in_PBE0-D3(BJ)": {"bonds_to_the_centre": [{"ligand": "dmap", "count": 2, "binds": "by 2 of its 2 possible donor atoms", "distances_Å": {"Ge–O": 1.87, "Ge–N": 2.388}, "sum_of_those_bonds'_orders": 1.0, "ligand's_intrinsic_charge_e": -0.33}], "angles_degrees": {"N–Ge–N": [152], "N–Ge–O": [79, 83], "O–Ge–O": [99]}, "centre's_charge_e": {"intrinsic": 0.66, "Bader": 1.25}, "dipole_moment_D": 0.19, "highest_filled_level_eV": -5.4, "orbital_gap_eV": 5.21, "zero_point_energy_kJ_per_mol": 906.7, "entropy_at_298_K_J_per_mol_K": 570, "strongest_harmonic_infrared_bands_[cm⁻¹,km/mol]": [[966, 131], [1179, 203], [2939, 149], [2992, 208], [3001, 303]], "atoms_Å": "Ge 0.000 0.000 0.000; O 0.940 -1.238 1.039; C 0.892 -2.607 0.785; C 0.920 -3.383 2.088; C -0.355 -2.961 -0.016; N -0.524 -2.038 -1.129; C 0.470 -2.224 -2.171; C -1.870 -2.077 -1.671; H 1.779 -2.907 0.202; H 1.815 -3.125 2.655; H 0.924 -4.462 1.913; H 0.046 -3.130 2.693; H -0.313 -4.004 -0.364; H -1.228 -2.843 0.629; H 0.395 -3.220 -2.628; H 0.325 -1.469 -2.944; H 1.472 -2.099 -1.762; H -2.104 -3.060 -2.102; H -2.577 -1.841 -0.878; H -1.967 -1.323 -2.454; O -1.703 -0.248 0.732; C -2.072 0.310 1.954; C -2.987 -0.638 2.707; C -0.840 0.634 2.790; N 0.157 1.321 1.983; C 1.471 1.297 2.599; C -0.237 2.674 1.632; H -2.633 1.244 1.781; H -2.465 -1.574 2.917; H -3.323 -0.205 3.653; H -3.865 -0.865 2.102; H -0.389 -0.303 3.122; H -1.114 1.226 3.676; H 1.766 0.262 2.759; H 1.480 1.841 3.553; H 2.194 1.762 1.928; H -1.181 2.663 1.088; H -0.349 3.306 2.523; H 0.521 3.112 0.982"}}, {"species": "Ge(dmap)", "name": "(1-dimethylamino-2-propoxo)germanium", "formula": "C5H12GeNO", "spin": "doublet", "⟨S²⟩_in_ωB97M-V": 0.753, "spins_tried": ["doublet", "quartet"], "starts_relaxed": {"by the learned potential": 50, "by DFT, until clearly higher": 2}, "in_PBE0-D3(BJ)": {"bonds_to_the_centre": [{"ligand": "dmap", "count": 1, "binds": "by 2 of its 2 possible donor atoms", "distances_Å": {"Ge–O": 1.844, "Ge–N": 2.232}, "sum_of_those_bonds'_orders": 1.28, "ligand's_intrinsic_charge_e": -0.2}], "angles_degrees": {"N–Ge–O": [83]}, "centre's_charge_e": {"intrinsic": 0.2, "Bader": 0.58}, "centre's_intrinsic_spin_population": 0.93, "dipole_moment_D": 4.92, "highest_filled_level_eV": -3.66, "orbital_gap_eV": 2.95, "zero_point_energy_kJ_per_mol": 453.4, "entropy_at_298_K_J_per_mol_K": 412, "strongest_harmonic_infrared_bands_[cm⁻¹,km/mol]": [[634, 86], [971, 52], [1168, 65], [3015, 104], [3031, 52]], "atoms_Å": "Ge 0.000 0.000 0.000; O -1.157 1.371 0.428; C -1.945 1.142 1.554; C -3.031 2.191 1.660; C -2.537 -0.256 1.422; N -1.460 -1.222 1.164; C -1.925 -2.372 0.392; C -0.833 -1.671 2.407; H -1.329 1.182 2.469; H -2.579 3.180 1.726; H -3.666 2.166 0.772; H -3.652 2.035 2.545; H -3.112 -0.555 2.306; H -3.201 -0.255 0.556; H -2.346 -2.028 -0.551; H -1.081 -3.028 0.175; H -2.681 -2.941 0.946; H -0.501 -0.811 2.984; H 0.041 -2.279 2.174; H -1.538 -2.263 3.003"}}, {"species": "dmap", "name": "1-dimethylamino-2-propoxyl radical", "formula": "C5H12NO", "smiles": "C[C@H]([O])CN(C)C", "spin": "doublet", "⟨S²⟩_in_ωB97M-V": 0.758}], "run_times": ["search over shapes, conformers and spins, with the learned potential OrbMol-v2, 3 runs (19 to 39 atoms): 47 to 553 s each on 4 vCPUs (AMD EPYC).", "PBE0-D3(BJ) relaxations and vibrations, in the DFT code (39 atoms): 964 s on 16 vCPUs (AMD EPYC).", "single points in four functionals, with PBE0's charges and bond orders, in the DFT code (39 atoms): 315 s on 16 vCPUs (AMD EPYC).", "PBE0-D3(BJ) relaxations and vibrations, in the DFT code, 2 runs (19 to 20 atoms): 68 to 351 s each on 8 vCPUs (AMD EPYC).", "single points in four functionals, with PBE0's charges and bond orders, in the DFT code, 2 runs (19 to 20 atoms): 81 to 175 s each on 8 vCPUs (AMD EPYC).", "CCSD(T) in a triple-zeta basis, and MP2 in a quadruple-zeta one, in the DFT code, 2 runs (20 to 39 atoms): 53 to 128 s each on one H200.", "CCSD(T) in a triple-zeta basis, and MP2 in a quadruple-zeta one, in the DFT code, in which at least one calculation stopped for want of memory (19 atoms): 91 s on 16 vCPUs (AMD EPYC).", "CCSD(T) in a triple-zeta basis, and MP2 in a quadruple-zeta one, in the DFT code (19 atoms): 592 s on 32 vCPUs (AMD EPYC).", "PBE0-D3(BJ) single points of the two unrelaxed fragments, in the DFT code (20 atoms): 19 s on 16 vCPUs (AMD EPYC)."]}